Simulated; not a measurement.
{"material": "amorphous Si₃₈Se₆₂", "family": "infrared chalcogenide glasses", "design": {"base": "Se", "second": "Si", "second_percent": 38, "third": null, "third_percent": 0, "fourth": null, "fourth_percent": 0}, "nominal_atomic_percent": {"Se": 62.0, "Si": 38.0}, "method": "One cell of this glass, which learned potentials quenched from the melt and DFT then relaxed. One cell's values scatter about the glass's. The melts were cooled under a load, which was chosen to bring six trial glasses near their measured densities. So fast a quench leaves more disorder than a real glass has, and the composition may really crystallise or unmix. VASP then calculated the cells in r²SCAN+rVV10 at one k-point, without spin. A cell counts as relaxed if no force is over 0.15 eV/Å. A learned potential proposes how the ions follow a strain or a field, and directions in which it slides are pinned. That can leave one cell's modulus a fifth too high. The moduli are Voigt's averages, an upper bound. Neighbours are counted within 0.4 Å of the sum of their covalent radii but not across four-membered rings, and their means are over the atoms. The mean bond length averages each kind of bond's median. The formation energy is from the elements' crystals and molecules, whose runs had their own cutoff and k-meshes, with no correction. The electrons' responses are plain r²SCAN's. The spectrum is of independent electrons on a finer mesh, with the empty bands raised by HSE06's shift. Tauc's line is fitted where α is 100,000 to 400,000 per cm. The index is at 1550 nm, from that spectrum alone. The index leaves out the defects' absorption, below the Tauc gap or under 0.25 eV in r²SCAN. A nearly gapless cell's index can be a fifth from the others'.", "check_against_measurements": {"summary": "Against measurements on chalcogenide films and glasses, this method's mean error, and its root-mean-square error in a change, were: density 3% low and 4% (32 cases, and 1 with no value); Young's modulus 14% low and 20% (32 cases); index 7% high and 11% (18 cases); dielectric constant κ 4% high and 24% (8 cases, and 2 with no value); Tauc gap 22% low and 29% (27 cases). Over amorphous materials of all sorts, they were 1% high and 2% for 50 bond lengths, and 1% high and 13% for 53 coordination numbers. Between like materials the Tauc gap did no better than predicting no change. There were too few cases to judge dielectric constant κ. No formation energy or thermal conductivity was compared.", "properties": {"density": {"bar": "met", "least_change_taken_as_resolved": "10%"}, "Young's modulus": {"bar": "missed, with an error in a change of 20%, against a bar of 13% and 44% for predicting no change", "least_change_taken_as_resolved": "22%"}, "refractive index": {"bar": "missed, with an error in a change of 11%, against a bar of 3.5% and 22% for predicting no change", "least_change_taken_as_resolved": "13%"}, "mean bond length": {"bar": "missed, with an error in a change of 2.7% among films, against a bar of 2% and 22% for predicting no change", "least_change_taken_as_resolved": "4%"}, "mean coordination number": {"bar": "missed, with an error in a change of 13% (15% among films), against a bar of 10% and 69% for predicting no change", "least_change_taken_as_resolved": "17%"}}, "failed": {"Tauc gap, between like materials": "an error in a change of 29%, against a bar of 9% and 24% for predicting no change"}}, "atoms_in_the_cell": {"Se": 62, "Si": 38}, "density_g_per_cm3": 3.184, "youngs_modulus_gpa": 14.006, "mean_coordination": 2.76, "mean_bond_length_angstrom": 2.3, "formation_energy_ev_per_atom": -0.376, "bulk_modulus_gpa": 10.52, "shear_modulus_gpa": 5.479, "failures": [], "structure_from_the_learned_potential": {"cubic_cell_side_angstrom": 14.442, "positions_angstrom": {"Se": [[13.078, 10.833, 5.418], [7.052, 2.519, 6.876], [4.654, 0.077, 4.985], [10.048, 11.621, 14.375], [6.691, 12.65, 2.552], [12.671, 7.551, 4.335], [7.492, 10.798, 6.253], [3.778, 1.566, 12.192], [9.887, 11.021, 3.275], [11.388, 0.478, 0.754], [10.75, 12.123, 8.004], [1.868, 3.081, 4.381], [10.786, 5.565, 1.713], [12.897, 8.473, 0.739], [2.434, 5.86, 13.545], [12.767, 5.91, 12.839], [2.651, 12.458, 13.012], [8.753, 11.442, 11.465], [0.972, 10.752, 8.215], [3.692, 11.682, 6.158], [9.672, 8.077, 13.148], [6.253, 13.201, 13.2], [6.468, 5.685, 12.647], [3.316, 6.631, 2.878], [2.257, 8.333, 5.58], [13.581, 0.534, 9.603], [10.438, 1.269, 7.365], [0.78, 3.964, 10.161], [7.426, 13.679, 8.659], [2.888, 13.805, 9.315], [10.431, 0.497, 11.483], [6.697, 9.864, 0.644], [12.177, 14.171, 4.123], [13.234, 13.041, 12.859], [0.048, 5.78, 6.79], [9.77, 3.826, 13.303], [13.269, 2.482, 5.888], [2.405, 13.156, 2.205], [7.956, 10.152, 9.64], [3.949, 3.249, 8.306], [12.355, 9.767, 11.704], [1.29, 8.123, 10.793], [4.022, 5.952, 10.28], [14.246, 5.165, 2.021], [6.828, 2.072, 3.099], [4.657, 8.81, 12.455], [10.75, 5.093, 6.67], [7.866, 2.958, 10.516], [9.002, 7.781, 4.999], [11.553, 3.729, 9.943], [8.54, 13.919, 5.054], [6.779, 6.015, 2.544], [5.755, 6.257, 6.167], [0.806, 14.124, 6.493], [4.305, 9.08, 8.645], [11.556, 8.377, 7.785], [10.227, 2.662, 3.869], [13.478, 2.399, 12.893], [13.301, 11.776, 1.934], [6.753, 2.268, 14.275], [3.139, 2.449, 1.323], [2.866, 9.639, 1.267]], "Si": [[4.161, 14.122, 13.445], [11.024, 7.204, 5.882], [4.939, 6.553, 1.27], [4.751, 8.725, 0.293], [2.148, 6.597, 7.071], [12.727, 6.2, 0.666], [5.682, 2.09, 5.086], [3.081, 7.254, 11.903], [1.69, 2.912, 8.328], [13.45, 2.593, 10.603], [9.403, 10.004, 5.269], [11.972, 8.035, 13.145], [11.239, 10.341, 6.684], [8.279, 0.587, 7.019], [10.27, 10.2, 12.572], [5.581, 0.167, 2.888], [2.804, 9.864, 7.158], [5.739, 11.945, 0.602], [12.398, 5.52, 3.345], [4.03, 3.746, 4.827], [12.112, 0.584, 13.038], [11.923, 11.92, 3.772], [7.582, 3.671, 12.686], [3.888, 4.996, 6.733], [3.839, 0.267, 1.319], [10.409, 0.747, 5.126], [4.54, 2.793, 13.991], [11.748, 3.942, 4.97], [5.064, 5.662, 4.014], [2.774, 7.471, 9.165], [8.489, 11.72, 8.093], [2.121, 12.597, 7.525], [1.165, 0.651, 8.536], [4.613, 5.113, 13.918], [0.724, 3.67, 6.309], [3.344, 11.766, 0.647], [10.005, 2.734, 11.305], [12.01, 12.761, 0.31]]}}, "structure_relaxed_by_dft": {"cubic_cell_side_angstrom": 14.597, "positions_angstrom": {"Se": [[13.219, 10.961, 5.402], [7.015, 2.433, 6.983], [4.609, 0.078, 4.982], [10.152, 11.82, 14.556], [6.762, 12.809, 2.562], [12.872, 7.559, 4.347], [7.66, 10.903, 6.35], [3.89, 1.619, 12.389], [9.993, 11.153, 3.319], [11.546, 0.539, 0.767], [10.924, 12.227, 8.062], [1.888, 3.062, 4.444], [10.911, 5.625, 1.738], [13.044, 8.564, 0.77], [2.514, 5.894, 13.649], [12.84, 6.043, 12.989], [2.74, 12.654, 13.132], [8.877, 11.606, 11.609], [1.004, 10.869, 8.359], [3.716, 11.825, 6.316], [9.791, 8.267, 13.334], [6.346, 13.376, 13.404], [6.526, 5.696, 12.797], [3.35, 6.712, 2.929], [2.244, 8.446, 5.698], [13.684, 0.551, 9.696], [10.502, 1.287, 7.391], [0.716, 3.99, 10.226], [7.568, 13.79, 8.72], [2.845, 14.0, 9.427], [10.561, 0.536, 11.655], [6.729, 9.979, 0.619], [12.244, 14.328, 4.138], [13.352, 13.218, 13.031], [0.102, 5.806, 6.812], [9.86, 3.853, 13.476], [13.41, 2.504, 5.924], [2.439, 13.287, 2.172], [8.114, 10.302, 9.768], [3.888, 3.265, 8.38], [12.488, 9.936, 11.92], [1.36, 8.125, 10.882], [4.104, 5.981, 10.355], [14.361, 5.182, 1.976], [6.821, 2.075, 3.174], [4.748, 8.832, 12.56], [10.91, 5.172, 6.673], [7.977, 2.963, 10.688], [9.183, 7.892, 5.049], [11.65, 3.745, 10.068], [8.612, 14.084, 5.071], [6.79, 6.069, 2.603], [5.782, 6.232, 6.223], [0.764, 14.234, 6.608], [4.345, 9.124, 8.708], [11.792, 8.491, 7.783], [10.364, 2.684, 3.893], [13.629, 2.426, 12.995], [13.41, 11.964, 1.946], [6.839, 2.34, 14.492], [3.196, 2.456, 1.358], [2.886, 9.754, 1.143]], "Si": [[4.252, 14.306, 13.626], [11.222, 7.292, 5.899], [4.968, 6.646, 1.322], [4.796, 8.803, 0.25], [2.188, 6.659, 7.135], [12.839, 6.291, 0.673], [5.674, 2.074, 5.155], [3.172, 7.273, 11.99], [1.63, 2.929, 8.393], [13.555, 2.608, 10.701], [9.553, 10.123, 5.329], [12.09, 8.183, 13.334], [11.408, 10.462, 6.709], [8.35, 0.56, 7.058], [10.391, 10.384, 12.754], [5.604, 0.147, 2.905], [2.822, 9.981, 7.278], [5.795, 12.075, 0.616], [12.542, 5.533, 3.347], [4.035, 3.761, 4.907], [12.252, 0.623, 13.196], [12.031, 12.07, 3.794], [7.671, 3.694, 12.856], [3.89, 5.03, 6.808], [3.879, 0.267, 1.335], [10.484, 0.757, 5.158], [4.62, 2.852, 14.206], [11.897, 3.967, 4.993], [5.066, 5.666, 4.066], [2.836, 7.488, 9.235], [8.664, 11.833, 8.189], [2.109, 12.737, 7.658], [1.114, 0.673, 8.626], [4.687, 5.19, 14.126], [0.733, 3.67, 6.351], [3.407, 11.901, 0.604], [10.122, 2.771, 11.468], [12.12, 12.957, 0.329]]}}, "run_times": ["melt and quench on a learned NEP in LAMMPS, and an anneal on PET-MAD-S 1.6, 6 runs (100 atoms): 1,225 to 1,322 s each on 4 vCPUs (AMD EPYC).", "r²SCAN+rVV10 relaxation in VASP, 6 runs (100 atoms): 233 to 1,842 s each on 16 vCPUs (AMD EPYC, Intel Xeon).", "r²SCAN response to a field in VASP, 4 runs (100 atoms): 773 to 1,692 s each on 16 vCPUs (AMD EPYC, Intel Xeon).", "r²SCAN+rVV10 force constants in VASP, 4 runs (100 atoms): 487 to 758 s each on 16 vCPUs (AMD EPYC).", "r²SCAN+rVV10 elastic constants in VASP, 6 runs (100 atoms): 704 to 1,071 s each on 16 vCPUs (AMD EPYC, Intel Xeon).", "HSE06 levels in VASP, 4 runs (100 atoms): 119 to 158 s each on 16 vCPUs (AMD EPYC, Intel Xeon).", "r²SCAN optical spectrum in VASP, 4 runs (100 atoms): 361 to 708 s each on 16 vCPUs (AMD EPYC)."]}